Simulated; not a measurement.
{"formula": "Cu2NpI6", "space_group": "C2/m", "property": "relaxed structure and formation energy", "method": {"name": "r²SCAN+rVV10", "program": "dft", "known_error": "On compounds of Pa to Cm in our tests, with or without rVV10, it missed over 50 measured formation enthalpies by 0.07 to 0.08 eV per atom and 147 volumes by 2.2% on average. Its competing phases and elements may have used any of our builds."}, "notes": ["A learned potential took the relaxation's first steps, and DFT finished it. No distortion of lower symmetry was looked for, except any that an order of spins or orbitals brings, so the crystal may be unstable against one.", "In our tests the cohesive energies of 22 transition metals missed by 0.4 eV per atom on average, and a compound carries its elements' errors in proportion.", "In our tests the cohesive energies of Th to Cm missed by up to 1 eV per atom.", "The states at the Fermi level are averaged over about 0.1 eV.", "A label such as I1 counts that element's sites, in the structure's order.", "The formation energy is relative to fcc Cu, α-Np and solid I₂.", "Our list of phases has no other structure of this formula, so none was compared.", "r²SCAN binds monovalent Cu in halides too weakly against divalent Cu and the metal, by 0.3 to 0.5 eV for each Cu atom in our tests against measurement. So it makes the real CuCl, CuBr and CuI unstable, and halides with less Cu too stable.", "A partly filled 5f shell has several states in r²SCAN, and a calculation can end in one that is up to 0.1 eV per atom above the lowest, with another gap and another ranking of the magnetic orders.", "The moments on neptunium are the spins alone, without the orbital moment, which opposes the spin and is usually as large or larger. The real moments on neptunium, and their order, may be quite different, or they may vanish.", "Neptunium has no stable isotope, so this crystal is radioactive.", "r²SCAN puts the filled 5f levels of neptunium too high and the empty ones too low, which can close a gap, and then makes its magnetic order unreliable.", "Without a U, r²SCAN+rVV10 can turn an insulating oxide or halide with moments into a metal.", "r²SCAN+rVV10 can give a metal moments that are too large, or that the real one lacks, and can choose the wrong order."], "caution": "Some of these results are doubtful; see the notes after them.", "values": {"formation_energy_eV_per_atom": -0.683, "energy_above_hull_meV_per_atom": 64, "cohesive_energy_eV_per_atom": 3.12, "band_gap_eV": 0.0, "states_at_fermi_level_per_eV_per_atom": 0.59, "unenhanced_sommerfeld_coefficient_mJ_per_K2_per_mol_of_atoms": 1.4, "density_g_per_cm3": 5.54, "volume_Å3_per_atom": 37.45, "magnetic_order": "ferromagnetic", "kind_of_order_is_decided_in_this_method": false, "net_moment_μB_per_formula_unit": 3.03, "formation_energy_with_spin_orbit_eV_per_atom": -0.657, "band_gap_with_spin_orbit_eV": 0.0, "states_at_fermi_level_with_spin_orbit_per_eV_per_atom": 0.68, "dimensions_of_bonding": 2, "is_polar": false, "nearest_neighbours_Å": {"Cu–I": 2.58, "Np–I": 3.05}, "neighbours": {"Cu": "4 I (1 at 2.58 and 3 at 2.61 Å) and 2 Cu at 3.07 Å [CuI₄ tetrahedron, angles 103 to 114°]", "Np": "6 I (2 at 3.05 and 4 at 3.09 Å) [NpI₆ octahedron]", "I1": "1 Cu at 2.58 Å and 1 Np at 3.05 Å", "I2": "3 Cu at 2.61 Å", "I3": "2 Np at 3.09 Å (87° apart)"}, "lowest_mixture_of_other_formulas": [{"formula": "Cu3I4", "space_group": "P-43m", "share_of_atoms": 0.518, "formation_energy_eV_per_atom": -0.217, "structure_is_from": "OQMD"}, {"formula": "NpI3", "space_group": "Cmcm", "share_of_atoms": 0.444, "formation_energy_eV_per_atom": -1.425, "structure_is_from": "the Materials Project"}, {"formula": "I2", "share_of_atoms": 0.037}], "energy_above_that_mixture_meV_per_atom": 64}, "structure": {"cell": {"a": 15.989, "b": 4.255, "c": 10.06, "beta": 99.96}, "sites": [["Cu", "4i", 0.2077, 0, 0.4009], ["Np", "2a", 0, 0, 0], ["I", "4i", 0.047, 0, 0.307], ["I", "4i", 0.2132, 0, 0.6618], ["I", "4i", 0.3637, 0, 0.0246]], "relaxed_in": "r²SCAN+rVV10", "before_relaxation": {"source": "a calculated one from the Alexandria database", "space_group": "C2/m", "cell": {"a": 17.047, "b": 4.286, "c": 10.825, "beta": 105.15}, "sites": [["Cu", "4i", 0.2256, 0, 0.4189], ["Np", "2a", 0, 0, 0], ["I", "4i", 0.0658, 0, 0.2828], ["I", "4i", 0.2078, 0, 0.6525], ["I", "4i", 0.3757, 0, 0.0258]]}}, "notes_on_the_results": {"notes": ["The values with spin–orbit coupling rest on a further run, with no atom moved and the spins started along c. All the others leave it out. With Pa to Cm we haven't tested the coupling's effect on the formation energy against measurement, and it can differ much between functionals and between programs. The coupling's change in the states at the Fermi level is only rough, above all near a band's edge, since its tetrahedra aren't corrected for the bands' curvature.", "The hull is built from a list of measured and predicted phases of these elements, in the same method. Most of those were relaxed by a learned potential and then loosely by DFT, which in a few left the potential's cell as it was. Where a further search of such a phase's structure and magnetic order ended lower and lowers the hull, that result counts.", "The crystal's relaxation moved far from the starting structure.", "Through its 4 I, Cu shares edges with 2 Cu, and corners with 2 Cu (Cu–I–Cu 109°) and 1 Np. Through its 6 I, Np shares edges with 2 Np, and corners with 2 Cu.", "The strongest bonds, judged by their lengths, form layers, and the shortest contact between those is I–I at 4.16 Å.", "The magnetic order is undecided, since the lowest states are too close to rank with confidence."]}, "run_times": {"relaxation_and_ground_state": ["The learned potential PET-OMat, first guess at the structure, which DFT may not use (9 atoms): 6 s on 4 vCPUs (AMD EPYC).", "r²SCAN+rVV10 single point (9 atoms, 36 k-points, spin-polarised): 5.2 min on 4 vCPUs (Intel Xeon).", "r²SCAN+rVV10 single point, 21 runs (spin-polarised, light settings): from 43 s (9 atoms, 60 k-points) to 11 min (18 atoms, 40 k-points) on 16 vCPUs (Intel Xeon), summing to 50 min.", "r²SCAN+rVV10 relaxation, 5 runs (spin-polarised): from 5.5 min (9 atoms, 324 k-points, 2 steps) to 17 min (18 atoms, 192 k-points, 5 steps) on 16 vCPUs (Intel Xeon), summing to 56 min.", "r²SCAN+rVV10 relaxation, with its SCF unconverged (9 atoms, 120 k-points, spin-polarised): 2.6 min on 16 vCPUs (Intel Xeon).", "r²SCAN+rVV10 single point with band energies, 2 runs (9 atoms, 384 k-points, spin-polarised): 5.6 min (bands at 18 k-points) and 7.6 min (bands at 214 k-points) on 16 vCPUs (Intel Xeon).", "r²SCAN+rVV10 single point with density of states (9 atoms, 60 k-points, 480-point k-mesh for the density of states, spin-polarised): 2.5 min on 16 vCPUs (Intel Xeon).", "r²SCAN+rVV10+SOC single point with density of states (9 atoms, 60 k-points, 480-point k-mesh for the density of states): 15 min on 16 vCPUs (Intel Xeon).", "Together these used 38 vCPU-hours."]}}